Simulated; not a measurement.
{"formula": "Fe3Pt13", "space_group": "Amm2", "property": "relaxed structure and formation energy", "method": {"name": "r²SCAN", "program": "our DFT code", "known_error": "On magnetic metals in our tests, it missed measured formation enthalpies by 0.08 eV per atom and volumes by 2% on average. Its competing phases and elements may have used any of our builds. Put on one zero, their energies agreed within 0.13 meV per atom in nine of ten, but about one magnetic run in fifty ended in another state."}, "notes": ["A learned potential took the relaxation's first steps, and DFT finished it. No distortion of lower symmetry was looked for, except any that an order of spins or orbitals brings, so the crystal may be unstable against one.", "The values with spin–orbit coupling rest on a further run, with no atom moved and the spins started along c. All the others leave it out. In our tests on six compounds, our DFT code and VASP differed by 0.01 eV per atom on average in the coupling's effect on the formation energy.", "The hull is built from a list of measured and predicted phases of these elements, in the same method. Most of those were relaxed by a learned potential and then loosely by DFT, which in a few left the potential's cell as it was.", "In our tests the cohesive energies of 22 transition metals missed by 0.4 eV per atom on average, and a compound carries its elements' errors in proportion.", "The states at the Fermi level are averaged over about 0.1 eV.", "A label such as Fe1 counts that element's sites, in the structure's order.", "The formation energy is relative to ferromagnetic bcc Fe and fcc Pt.", "Our list of phases has no other structure of this formula, so none was compared.", "r²SCAN puts the magnetic metals Cr, Fe and Co too low in energy beside many of their compounds, so one that has been made can seem unstable, most of all where that element is among its competing phases. In our tests, the formation energies of CoSb, Co₂P, Zr₂Co, HfCo₂, FeGe, FeSi and Cr₃Si lay about 0.1 to 0.2 eV per atom above measured ones, but those of Pt's alloys with Cr or Fe (CrPt₃, FePt, FePt₃ and Fe₃Pt) lay about as far below.", "r²SCAN can give a metal moments that are too large, or that the real one lacks, and can choose the wrong order."], "values": {"formation_energy_eV_per_atom": -0.147, "energy_above_hull_meV_per_atom": 96, "cohesive_energy_eV_per_atom": 5.64, "band_gap_eV": 0.0, "states_at_fermi_level_per_eV_per_atom": 0.78, "unenhanced_sommerfeld_coefficient_mJ_per_K2_per_mol_of_atoms": 1.84, "density_g_per_cm3": 18.8, "volume_Å3_per_atom": 14.92, "magnetic_order": "ferromagnetic", "kind_of_order_is_decided_in_this_method": true, "net_moment_μB_per_formula_unit": 15.15, "formation_energy_with_spin_orbit_eV_per_atom": -0.132, "band_gap_with_spin_orbit_eV": 0.0, "states_at_fermi_level_with_spin_orbit_per_eV_per_atom": 0.81, "dimensions_of_bonding": 3, "is_polar": true, "nearest_neighbours_Å": {"Fe–Pt": 2.67, "Pt–Pt": 2.68}, "neighbours": {"Fe1": "10 Pt at 2.69 to 2.81 Å and 2 Fe at 2.77 Å [anticuboctahedron]", "Fe2": "9 Pt at 2.67 to 2.73 Å and 3 Fe (1 at 2.72, 1 at 2.77 and 1 at 2.79 Å) [anticuboctahedron]", "Pt1 and Pt3": "2 Fe at 2.69 Å and 10 Pt at 2.69 to 2.88 Å [anticuboctahedron]", "Pt2": "4 Fe (2 at 2.67 and 2 at 2.76 Å) and 8 Pt (4 at 2.68, 2 at 2.81 and 2 at 2.90 Å) [anticuboctahedron]", "Pt4": "1 Fe at 2.69 Å and 11 Pt at 2.74 to 2.88 Å [anticuboctahedron]", "Pt5": "9 Pt at 2.71 to 2.81 Å and 3 Fe (2 at 2.72 and 1 at 2.81 Å) [anticuboctahedron]", "Pt6 and Pt7": "10 Pt at 2.68 to 2.90 Å and 2 Fe at 2.70 to 2.73 Å [anticuboctahedron]"}, "lowest_mixture_of_other_formulas": [{"formula": "FePt5", "space_group": "Cmmm", "share_of_atoms": 0.75, "formation_energy_eV_per_atom": -0.225, "structure_is_from": "OQMD"}, {"formula": "FePt3", "space_group": "Pm-3m", "share_of_atoms": 0.25, "formation_energy_eV_per_atom": -0.297, "structure_is_from": "the Materials Project"}], "energy_above_that_mixture_meV_per_atom": 96}, "structure": {"cell": {"a": 5.512, "b": 9.117, "c": 9.503}, "sites": [["Fe", "2a", 0, 0, 0], ["Fe", "4c", 0.2467, 0, 0.2535], ["Pt", "2a", 0, 0, 0.4978], ["Pt", "2b", 0.5, 0, 0.014], ["Pt", "2b", 0.5, 0, 0.4958], ["Pt", "4c", 0.249, 0, 0.757], ["Pt", "4d", 0, 0.2441, 0.3355], ["Pt", "4e", 0.5, 0.2428, 0.3344], ["Pt", "8f", 0.2467, 0.2399, 0.0859]], "relaxed_in": "r²SCAN", "before_relaxation": {"source": "a calculated one from the Alexandria database", "space_group": "Amm2", "cell": {"a": 5.567, "b": 9.151, "c": 9.571}, "sites": [["Fe", "2a", 0, 0, 0], ["Fe", "4c", 0.2475, 0, 0.2513], ["Pt", "2a", 0, 0, 0.4965], ["Pt", "2b", 0.5, 0, 0.0105], ["Pt", "2b", 0.5, 0, 0.4939], ["Pt", "4c", 0.2487, 0, 0.7552], ["Pt", "4d", 0, 0.2435, 0.3328], ["Pt", "4e", 0.5, 0.2427, 0.3316], ["Pt", "8f", 0.247, 0.2403, 0.0833]]}}, "run_times": {"relaxation_and_ground_state": ["The learned potential PET-OMat, first guess at the structure, which DFT may not use (16 atoms): 9 s on 4 vCPUs (AMD EPYC).", "Our DFT code, r²SCAN single point, 3 runs (spin-polarised): from 3 s (16 atoms, 36 k-points) to 5 s (32 atoms, 90 k-points, light settings) on one H100 GPU, summing to 12 s.", "Our DFT code, r²SCAN single point, 13 runs: from 45 s (16 atoms, 180 k-points, spin-polarised, light settings) to 8.0 min (32 atoms, 90 k-points, spin-polarised, light settings) on 4 vCPUs, summing to 41 min.", "Our DFT code, r²SCAN single point, 4 runs (spin-polarised): from 60 s (32 atoms, 90 k-points, light settings) to 1.9 min (64 atoms, 48 k-points, light settings) on 16 vCPUs, summing to 6.1 min.", "Our DFT code, r²SCAN relaxation, 2 runs (spin-polarised, 4 steps): 62 s (32 atoms, 80 k-points) and 1.9 min (16 atoms, 160 k-points) on 16 vCPUs.", "Our DFT code, r²SCAN single point (16 atoms, 180 k-points, spin-polarised, light settings): 2.5 min on 4 vCPUs (Intel Xeon 6975P-C).", "Our DFT code, r²SCAN single point with band energies (16 atoms, 360 k-points, bands at 171 k-points, spin-polarised): 92 s on 16 vCPUs (AMD EPYC).", "Our DFT code, r²SCAN single point with density of states (16 atoms, 90 k-points, 720-point k-mesh for the density of states, spin-polarised): 64 s on 16 vCPUs (AMD EPYC).", "Our DFT code, r²SCAN+SOC single point with density of states (16 atoms, 90 k-points, 720-point k-mesh for the density of states): 13 min on 16 vCPUs (AMD EPYC).", "Together these used 9.3 vCPU-hours and 12 s of an H100."]}}